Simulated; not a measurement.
{"formula": "MgAl2O4", "space_group": "Fd-3m", "property": "point defect", "of": {"defect": "V on Mg's site"}, "method": {"name": "r²SCAN supercell at one k-point, searched from several starting structures in PBEsol, relaxed in VASP, given its energies by single points in our DFT code, corrected for its size, and set against HSE06's band edges, with VASP's changes of energy in a larger supercell of 182 atoms", "program": "VASP 6.6.1 for the supercells' structures, with our DFT code for their energies, our DFT code for the band edges and the permittivity, and pydefect 0.10.1 for the correction", "known_error": "Twenty-nine levels of Ti to Cu, nearly all in tetrahedral semiconductors, were 0.2 eV from measured ones on average, but both in gaps of over 3.5 eV were 0.8 too high; formation energies were 0.5 eV off for Schottky and Frenkel pairs, nearly all in halides, and a like calculation of neutral oxygen vacancies was 0.8 eV off; those tests had no larger supercell. All those tests but the oxygen vacancies' had VASP's energies for the supercells, and not our DFT code's. The cells weren't relaxed again in our DFT code, which would usually change the energies only slightly. A capture's relaxation and emission peak are more sensitive to that."}, "notes": ["The remaining notes are on the crystal's structure and ground state.", "The gap in r²SCAN is typically 20 to 30% too narrow, by our tests."], "caution": "Some of these results are doubtful; see the notes after them.", "structure": {"origin_choice": 2, "cell": {"a": 8.085}, "sites": [["Mg", "8a", 0.125, 0.125, 0.125], ["Al", "16d", 0.5, 0.5, 0.5], ["O", "32e", 0.2636, 0.2636, 0.2636]], "relaxed_in": "r²SCAN", "starting_structure": "a measured one from the Crystallography Open Database"}, "values": {"host_band_gap_eV": 7.18, "stable_charges": [3, 2, 1, 0], "transition_levels": [{"charges": "+3/+2", "above_valence_band_eV": 1.86, "below_conduction_band_eV": 5.32}, {"charges": "+2/+1", "above_valence_band_eV": 2.5, "below_conduction_band_eV": 4.67}, {"charges": "+1/0", "above_valence_band_eV": 5.28, "below_conduction_band_eV": 1.89}], "formation_energy_with_fermi_level_at_valence_band_top_eV": {"+3": -8.02, "+2": -6.16, "+1": -3.66, "0": 1.62, "-1": 8.8}, "formation_energy_with_fermi_level_in_mid_gap_eV": -0.07, "growth_for_these_energies": {"favours_the_defect": "most", "chemical_potentials_from_elements_at_0_K_eV": {"V": -0.04, "Mg": -1.65}, "in_equilibrium_with": ["solid Al₂O₃ from the Materials Project", "solid V₈O from the Materials Project", "solid AlV₂O₄ from the Materials Project"]}, "unpaired_electrons": {"+3": 0, "+2": 1, "+1": 2, "0": 3}, "capture_of_a_carrier": {"charge_before": 2, "captures": "electron", "zero_phonon_line_eV": 4.67, "relaxation_energy_eV": 1.33, "mean_phonon_energy_meV": 93, "huang_rhys_factor": 14.3, "classical_barrier_to_nonradiative_capture_eV": 2.11, "emission_peak_if_radiative_eV": 3.35, "emission_width_at_300_K_eV": 0.85}}, "ground_state": {"method": "r²SCAN", "program": "our DFT code", "energy_above_hull_meV_per_atom": 0, "magnetic_order": "none"}, "notes_on_the_results": {"notes": ["Charges from +3 to −3 were calculated, in a supercell of 84 atoms whose images lie 9.9 Å apart. There, at one mean-value k-point, away from Γ, VASP relaxed 34 defect structures with PBEsol, and then, with r²SCAN, the best at each charge that the defect held. A relaxation stops, often at its first step in the second functional, once it is predicted to gain under 4 meV more in the first or 8 meV in the second, and that gain is counted. One that runs out of steps may have up to 50 meV left. The size correction (after Kumagai and Oba) uses a static permittivity of 7.9.", "Aligned by the mean electrostatic potential, HSE06's valence-band top lies 0.86 eV below r²SCAN's, and its conduction-band bottom 0.11 eV above r²SCAN's, whose gap is 6.20 eV with the supercell's settings. Unless it is said below, a deep level stays put while those edges move, so its depth changes by that edge's shift.", "The formation energies and levels are from single points in our DFT code with r²SCAN, at the same k-point, on the structures that VASP relaxed: the perfect cell's and the defect's at charges of +3, +2, +1, 0, −1, −2 and −3. The elements' energies are our DFT code's too, as the chemical potentials are. The structures, the spins, the orbitals that decide which states count, the changes in the larger supercell and the relaxation that follows a capture are VASP's. So are r²SCAN's own gap and band edges above.", "With r²SCAN, VASP also relaxed the states that are stable or nearly so in a larger supercell, of 182 atoms whose images lie 12.8 Å apart, and corrected them likewise. That changed their energies by 0.00 eV at +3, +0.03 eV at +2, 0.00 eV at +1, −0.01 eV at 0 and 0.00 eV at −1. The results include those changes, while the structures, the relaxation that follows a capture and any other state's energy are the first cell's. Counting from the valence-band top, the first cell alone gave (+3/+2) at 1.83 eV; (+2/+1) at 2.53 eV; (+1/0) at 5.29 eV; (0/−1) at 7.17 eV.", "No negative state was found to be stable in the gap (though the crossing (0/−1) lies only 0.01 eV inside the conduction band).", "At a charge of +3, it has 4 O at 1.74 Å, where Mg had 4 O at 1.94 Å. At a charge of +2, with one unpaired electron and 97% of the atoms' spin on one V, it has 4 O at 1.81 Å, where Mg had 4 O at 1.94 Å. At a charge of +1, with two unpaired electrons and 98% of the atoms' spin on one V, it has 4 O at 1.90 Å, where Mg had 4 O at 1.94 Å. At a charge of 0, with three unpaired electrons and 97% of the atoms' spin on one V, it has 4 O at 2.00 to 2.03 Å, where Mg had 4 O at 1.94 Å.", "At a charge of +2 the defect can capture an electron from the conduction-band bottom, which frees 4.67 eV. The atoms then move, by 1.2 amu^½ Å in mass-weighted distance, and give 1.33 eV to phonons, so the emission peaks at 3.35 eV. Of that relaxation, 0.42 eV is the correction for the cell's size, mostly for the ions' polarisation beyond it. The motion and its forces are only those within the cell. By the forces that set off that motion, the phonons' mean energy is 93 meV, and so the Huang–Rhys factor is 14. That makes the band 0.83 eV wide at half its height in the cold, and 0.85 eV at 300 K. The two states' parabolas cross 2.1 eV up, which is the classical barrier to capture without light. Any error in HSE06's gap passes into these energies. Stiff modes rule the phonons' mean energy, so the Huang–Rhys factor is a lower bound. This isn't the light of a transition within V's own d or f shells, which wasn't calculated. In our tests in GaN, this method's emission peaks were 0.15 to 0.9 eV too low.", "At a charge of −1 and −3 at least one starting structure didn't settle, or rearranged the whole cell, and is left out. Where V has a partly filled d or f shell, its levels are less sure, since r²SCAN misplaces such a shell.", "With the Fermi level at the valence-band top, the formation energy is 17.02 eV at a charge of −2 and 26.20 eV at −3. By these runs those charges are never stable, and in a larger cell the defect may not keep them.", "O₂ is taken as no richer than at 1000 K and 1 bar, and all else is at 0 K. With the Fermi level less than 3.66 eV above the valence-band top its energy is below zero, so it would form until it had pushed the Fermi level back.", "The size correction reaches 2.2 eV in the first supercell, so the energy at a charge of +3 is less sure. Only the nearest neighbours are listed, so longer bonds may be left out. HSE06 often makes so wide a gap too narrow, by a few tenths of an eV or, in the widest, by over 2 eV, so levels may lie further from one edge or both than is given, and one just inside the true gap may be missed. The edges' error also passes into the formation energies of charged states, and of those with a shallow or localised carrier."]}, "run_times": {"this_property": ["Our DFT code, r²SCAN single point, 9 runs: from 5 s (14 atoms, 4×4×4 k-mesh) to 69 s (84 atoms, 1 k-point, spin-polarised, charged cell) on 4 vCPUs, summing to 5.5 min.", "Our DFT code, HSE06 single point with band energies (14 atoms, 4×4×4 k-mesh, bands at 1 k-point): 14 s on 16 vCPUs (AMD EPYC).", "Our DFT code, r²SCAN single point with band energies (14 atoms, 5×5×5 k-mesh, bands at 4 k-points): 4 s on 4 vCPUs (AMD EPYC).", "Our DFT code, r²SCAN DFPT Γ-point phonons, permittivity and Born charges with their ground state (14 atoms, 4×4×4 k-mesh, 4×4×4 k-mesh for the density and further k-points of its own for the field's response): 30 s on 4 vCPUs (AMD EPYC).", "pydefect, finite-size charge corrections, 40 runs: 2 to 3 s each on 4 vCPUs (AMD EPYC), summing to 96 s.", "Its runs, timed or not, include those on the perfect crystal, and any on an element, but not those behind its hull of competing phases."]}}